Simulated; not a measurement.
{"formula": "K2TeBr4", "space_group": "I4/mmm", "property": "effective masses", "method": {"name": "r²SCAN+rVV10 without spin–orbit coupling or phonons, as the bare bands' conductivity masses, averaged over each edge's carriers at 300 K", "program": "The DFT code and BoltzTraP2 26.3.1", "known_error": "We have no test on bands as narrow as its holes', whose masses depend strongly on the functional, and whose real carriers often hop as small polarons, while in our tests the electrons' masses of 12 semiconductors were 8% off HSE06's."}, "notes": ["A carrier's mass is the harmonic mean over directions.", "The distance to the next band is the least at one k-point, among the states within 0.1 eV of the edge.", "Spin–orbit coupling on its heavy atoms can change the masses markedly.", "Coordinates of k are in the reciprocal axes of the conventional cell.", "The remaining notes are on the crystal's structure and ground state.", "The gap of a halide in r²SCAN+rVV10 is typically 25 to 35% too narrow, by our tests."], "structure": {"cell": {"a": 7.632, "c": 8.272}, "sites": [["K", "4d", 0, 0.5, 0.25], ["Te", "2a", 0, 0, 0], ["Br", "8h", 0.2559, 0.2559, 0]], "relaxed_in": "r²SCAN+rVV10", "starting_structure": "a calculated one from the Alexandria database"}, "values": {"electron_mass_mₑ": 0.61, "electron_masses_by_direction_mₑ": {"in the ab plane": 0.42, "along c": 5.4}, "electron_density_of_states_mass_mₑ": 2.2, "effective_density_of_conduction_states_at_300_K_per_cm3": 8.4e+19, "conduction_bottom_at": "near k = (0.55, 0, 0.04)", "distance_to_the_next_conduction_band_eV": 0.76, "hole_mass_mₑ": 4.6, "hole_masses_by_direction_mₑ": {"in the ab plane": 4.8, "along c": 4.1}, "hole_density_of_states_mass_mₑ": 5.4, "effective_density_of_valence_states_at_300_K_per_cm3": 3.2e+20, "valence_top_at": "zone-boundary point k = (0, 0, 1)", "distance_to_the_next_valence_band_eV": 0.86}, "ground_state": {"method": "r²SCAN+rVV10", "program": "dft", "energy_above_hull_meV_per_atom": 45, "magnetic_order": "none"}, "run_times": {"this_property": ["r²SCAN+rVV10 single point with band energies, 2 runs (7 atoms, 45 k-points): 6 s (bands at 1 k-point) and 15 s (bands at 30 k-points) on 4 vCPUs (Intel Xeon).", "r²SCAN+rVV10 single point with band energies, 5 runs (7 atoms, 45 k-points): from 7 s (bands at 167 k-points) to 31 s (bands at 320 k-points) on 16 vCPUs (Intel Xeon), summing to 90 s.", "BoltzTraP2, band interpolation and Boltzmann transport (7 atoms, 3 bands, 570 irreducible k-points): 9 s on 4 vCPUs (AMD EPYC).", "Together these used 26 vCPU-minutes."]}}